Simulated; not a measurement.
{"formula": "Ba3SrRu2O9", "space_group": "C2/c", "property": "lattice thermal conductivity", "of": {"temperature_K": 300}, "method": {"name": "the phonons' Boltzmann equation with three-phonon, four-phonon and isotope scattering but none by spins, and wave-like tunnelling between branches, on forces from r²SCAN", "program": "The DFT code, phono3py 4.13 and FourPhonon 1.3, with our own scripts for the force constants", "known_error": "In our test of r²SCAN near 300 K on 7 crystals with such strongly damped phonons, it was typically a factor of 1.4 from the measured value, and mostly too low. None of those was a metal or a magnet, or held hydrogen."}, "notes": ["The crystal is taken as perfectly ordered, and any mixing of its elements on one kind of site, as in a solid solution, would usually lower the conductivity, and greatly if their masses differ widely.", "The conductivity is a mean over directions, for the perfect lattice as it is at 0 K, whether or not that survives to this temperature.", "The force constants were fitted to the forces in 70 randomly displaced supercells, with Born charges found by perturbation theory with PBEsol+U, on the crystal as relaxed in that, with a U of 3.5 eV on Ru.", "The forces are those of the antiferromagnetic state that was calculated, at 0 K. Heat that the spins carry is left out, and so is their scattering of phonons. That scattering would lower the lattice's part, above all where the spins are disordered. In our test at 300 K, MnF₂, MnO and MnTe, and NiO and Fe₂O₃ with a U, came out at 0.7 to 1.4 times their measured conductivities, but Cr₂O₃ at 3.4 times.", "The strongest bonds set the cubic forces' share, which says little of a loosely held atom.", "The carriers' medians are weighted by the heat that each mode carries, and that of the free path needn't be the product of the other two. These medians follow whichever modes still carry the heat, so more scattering can raise them.", "Branches are counted from the lowest at each wavevector.", "The phonons' mesh has 210 wavevectors, and a listed mode's share of the heat is that of all its equivalent wavevectors together. The modes nearest Γ also stand for the longer waves that the mesh misses, so their shares, and those of the lowest frequencies, depend on the mesh. The four-phonon rates are sampled at random, so the lifetime and share of a mode that is scattered mostly that way can be far off.", "Tunnelling between branches is in the conductivity, and is left out of the shares of the heat and of the medians.", "An element's sites are numbered in the order in which the structure lists them.", "The heat capacity and the diffusivity too are the vibrations' alone.", "Wavevectors q are in the reciprocal axes of the conventional cell.", "The remaining notes are on the crystal's structure and ground state.", "r²SCAN can choose the wrong magnetic order, or give one to a crystal that really has none."], "caution": "Some of these results are doubtful; see the notes after them.", "structure": {"cell": {"a": 5.999, "b": 10.322, "c": 15.073, "beta": 92.1}, "sites": [["Ba", "4e", 0, 0.0071, 0.25], ["Ba", "8f", 0.01, 0.3346, 0.6025], ["Sr", "4a", 0, 0, 0], ["Ru", "8f", 0.0224, 0.3333, 0.1608], ["O", "4e", 0, 0.485, 0.25], ["O", "8f", 0.0492, 0.1759, 0.0995], ["O", "8f", 0.1785, 0.4057, 0.4241], ["O", "8f", 0.222, 0.2613, 0.2638], ["O", "8f", 0.2249, 0.0935, 0.8908]], "relaxed_in": "r²SCAN", "starting_structure": "a calculated one from the Materials Project"}, "values": {"conductivity_W_per_m_K": 0.81, "conductivity_by_axis_W_per_m_K": {"a": 0.86, "b": 0.79, "c": 0.8}, "isotopically_pure_conductivity_W_per_m_K": 0.82, "conductivity_in_100_nm_grains_W_per_m_K": 0.79, "conductivity_by_axis_within_one_100_nm_grain_W_per_m_K": {"a": 0.82, "b": 0.77, "c": 0.77}, "frequency_below_which_heat_is_carried_in_100_nm_grains_cm-1": {"50%": 67, "90%": 479}, "percent_of_heat_by_the_lowest_three_branches_in_100_nm_grains": 36, "lattice_thermal_diffusivity_mm2_per_s": 0.37, "isochoric_heat_capacity_MJ_per_m3_K": 2.19, "heat_carriers": {"median_free_path_nm": 1.4, "median_speed_km_per_s": 1.6, "median_lifetime_ps": 1.2, "percent_of_heat_capacity_that_carries_half_the_heat": 2.8}, "frequency_below_which_heat_is_carried_cm-1": {"50%": 59, "90%": 470}, "percent_of_heat_by_frequency_cm-1": {"0 to 100": 61, "100 to 200": 17, "200 to 300": 6, "300 to 400": 4, "400 to 500": 3, "500 to 600": 2, "600 to 700": 4, "over 700": 1}, "percent_of_heat_by_branch": {"1": 14, "2": 17, "3": 8, "4": 4, "5": 4, "6": 2, "7 to 90": 51}, "modes_that_carry_the_most_heat": [{"branch": 2, "at": "q = (0, 0, 1/3)", "equivalent_wavevectors": 2, "frequency_cm-1": 18, "speed_km_per_s": 3.1, "lifetime_ps": 11, "percent_of_heat": 4.3}, {"branch": 1, "at": "q = (1/7, 0, 0)", "equivalent_wavevectors": 2, "frequency_cm-1": 19, "speed_km_per_s": 2.9, "lifetime_ps": 10, "percent_of_heat": 3.6}, {"branch": 2, "at": "q = (0, 1/5, 0)", "equivalent_wavevectors": 2, "frequency_cm-1": 20, "speed_km_per_s": 2.9, "lifetime_ps": 8.0, "percent_of_heat": 2.2}, {"branch": 2, "at": "q = (1/7, 0, 0)", "equivalent_wavevectors": 2, "frequency_cm-1": 20, "speed_km_per_s": 2.4, "lifetime_ps": 7.7, "percent_of_heat": 1.9}, {"branch": 2, "at": "q = (1/7, 1/5, 0)", "equivalent_wavevectors": 4, "frequency_cm-1": 27, "speed_km_per_s": 2.4, "lifetime_ps": 4.7, "percent_of_heat": 1.9}, {"branch": 1, "at": "q = (1/7, 1/5, 0)", "equivalent_wavevectors": 4, "frequency_cm-1": 23, "speed_km_per_s": 2.4, "lifetime_ps": 4.5, "percent_of_heat": 1.8}, {"branch": 2, "at": "q = (0, 1/5, 1/3)", "equivalent_wavevectors": 4, "frequency_cm-1": 25, "speed_km_per_s": 2.3, "lifetime_ps": 5.0, "percent_of_heat": 1.7}, {"branch": 3, "at": "q = (0, 1/5, 0)", "equivalent_wavevectors": 2, "frequency_cm-1": 33, "speed_km_per_s": 4.9, "lifetime_ps": 2.2, "percent_of_heat": 1.7}], "heat_capacity_weighted_anharmonic_linewidth_percent_of_frequency": 6.0, "cubic_forces_at_classical_thermal_displacements_percent_of_harmonic": 17, "four_phonon_percent_of_heat_carrying_phonons_scattering": 22, "tunnelling_percent_of_conductivity": 50}, "ground_state": {"method": "r²SCAN", "program": "dft", "energy_above_hull_meV_per_atom": 0, "magnetic_order": "antiferromagnetic"}, "notes_on_the_results": {"notes": ["The conductivity would be 20% higher without four-phonon scattering, and unchanged in the relaxation-time approximation.", "Our own correction for the longest sound waves, which phono3py's mesh samples poorly, gives 6% of the conductivity.", "The grains' walls are taken to scatter every phonon. The conductivity in grains includes 0.40 W/(m K) of tunnelling, which was calculated again with the walls' scattering added to the modes' widths. The values by axis within one grain include tunnelling.", "Tunnelling isn't calculated again for the mean values without four-phonon scattering and with one isotope of each element, but is held at 0.40 W/(m K).", "By the fitted force constants, the lowest optical mode at Γ is 37 cm⁻¹, with 37% of its kinetic energy on Ba (19% on Ba1 and 17% on Ba2), 36% on O (12% on O5 and 11% on O3), 16% on Ru and 11% on Sr; and the lowest mode of the waves that double the cell, at q = (0, 0, 1/2), is 24 cm⁻¹, with 48% of its kinetic energy on Ba (26% on Ba2 and 22% on Ba1), 23% on O and 19% on Ru. Under 40 cm⁻¹ the fit can be off by tens of cm⁻¹, and can hide a weak instability. A mode can be low because its atoms are heavy, so these shares needn't show which atom is held most loosely.", "At 300 K its phonons are strongly damped. Heat then also shifts their frequencies, which is left out, and can change the value by a third or more.", "A separate calculation of its harmonic spectrum, by frozen waves, found no imaginary mode at its own wavevectors.", "The remaining notes are on the crystal's structure and ground state.", "Without a U, the gap in r²SCAN of a compound with moments on an open d shell can be several times too narrow.", "The ground state leaves out spin–orbit coupling, which is strong on Ru, and can change or remove the moments, and with them the order and any gap."]}, "run_times": {"this_property": ["Drawing of randomly displaced supercells: 2 s on 4 vCPUs (AMD EPYC).", "r²SCAN single point, 74 runs (spin-polarised): from 20 s (90 atoms, 3 k-points) to 2.5 min (150 atoms, 8 k-points) on 16 vCPUs, summing to 77 min.", "PBEsol+U single point (30 atoms, 24 k-points, spin-polarised): 41 s on 4 vCPUs (AMD EPYC).", "PBEsol+U single point (30 atoms, 96 k-points, spin-polarised): 49 s on 16 vCPUs (AMD EPYC).", "PBEsol+U relaxation (30 atoms, 24 k-points, spin-polarised, 7 steps): 28 s on 16 vCPUs (AMD EPYC).", "PBEsol+U single point with band energies, 2 runs (30 atoms, 96 k-points, spin-polarised): 48 s (bands at 31 k-points) and 72 s (bands at 51 k-points) on 16 vCPUs (AMD EPYC).", "PBEsol+U DFPT permittivity and Born charges with their ground state (30 atoms, 45 k-points, further k-points of its own for the field's response, spin-polarised): 2.7 min on 16 vCPUs (AMD EPYC).", "phono3py and FourPhonon, phonon Boltzmann transport with three-phonon scattering and randomly sampled four-phonon processes, after a fit of force constants to given forces (30 atoms, 210 three-phonon q-points): 13 min on 16 vCPUs (AMD EPYC).", "Together these used 26 vCPU-hours."]}}